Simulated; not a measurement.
{"formula": "K2Sn2S5", "space_group": "C2/c", "property": "relaxed structure and ground state", "method": {"name": "BLYP", "program": "dft", "in_general": "The crystal is relaxed with density functional theory in a plane-wave PAW code, using BLYP, a GGA functional, with spin. DFT starts from a learned potential's guess (PET-MAD or PET-OMat) where that lies near the starting structure, and from the starting structure too where the guess goes far. A few collinear magnetic orders are tried wherever a moment survives, and the relaxation keeps the starting symmetry unless such an order lowers it. All this is at 0 K, for perfectly ordered crystals, without zero-point energy, spin–orbit coupling, a Hubbard U or long-range dispersion forces."}, "values": {"volume_Å3_per_atom": 29.99, "density_g_per_cm3": 2.93, "formation_energy_eV_per_atom": -0.765, "band_gap_eV": 1.12, "least_direct_gap_eV": 1.33, "magnetic_order": "none"}, "structure": {"cell": {"a": 11.586, "b": 8.23, "c": 11.902, "beta": 107.94}, "sites": [["K", "8f", 0.2108, 0.1657, 0.3141], ["Sn", "8f", 0.0944, 0.3468, 0.9429], ["S", "4e", 0, 0.8073, 0.25], ["S", "8f", 0.0137, 0.3663, 0.1142], ["S", "8f", 0.1992, 0.0553, 0.0363]], "relaxed_in": "BLYP", "starting_structure": "a calculated one from the Materials Project", "before_relaxation": {"space_group": "C2/c", "cell": {"a": 11.124, "b": 7.84, "c": 11.684, "beta": 108.38}, "sites": [["K", "8f", 0.2193, 0.165, 0.3168], ["Sn", "8f", 0.0939, 0.3439, 0.9422], ["S", "4e", 0, 0.8164, 0.25], ["S", "8f", 0.0191, 0.3687, 0.1175], ["S", "8f", 0.1964, 0.0512, 0.0379]]}}, "notes_on_the_results": {"notes": ["Relaxed K₂Sn₂S₅: space group C2/c, 18 atoms in the primitive cell, 29.99 Å³ per atom, 2.93 g/cm³", "Neighbours: K has 8 S at 3.20 to 3.91 Å [1 more S at 4.17 Å]. Sn has 5 S at 2.46 to 2.76 Å [SnS₅ trigonal bipyramid]. S1 has 2 Sn at 2.56 Å (121° apart) and 4 K (2 at 3.76 and 2 at 3.84 Å). S2 has 2 Sn at 2.50 and 2.66 Å (97° apart) and 3 K (1 at 3.20, 1 at 3.40 and 1 at 3.91 Å). S3 has 2 Sn at 2.46 and 2.76 Å (93° apart) and 3 K (1 at 3.25, 1 at 3.39 and 1 at 3.66 Å). The shortest Sn–Sn distance is 3.79 Å.", "Formation energy: −0.765 eV per atom, from bcc K (space group Im-3m), grey Sn (space group Fd-3m) and orthorhombic S₈ (space group Fddd).", "Magnetism: no moments survive from a start with parallel spins.", "Band gap (BLYP): 1.12 eV, indirect, from the zone-boundary point k = (1, 0, 0) to Γ. The least direct gap is 1.33 eV, at Γ. Here k is in the reciprocal axes of the conventional cell."]}, "run_times": {"this_calculation": ["BLYP single point, 2 runs (18 atoms): 13 s (24 k-points, spin-polarised) and 15 s (96 k-points) on 4 vCPUs (AMD EPYC).", "BLYP relaxation (18 atoms, 24 k-points, 7 steps): 17 s on 4 vCPUs (AMD EPYC).", "BLYP single point with band energies (18 atoms, 24 k-points, bands at 51 k-points): 9 s on 16 vCPUs (Intel Xeon).", "BLYP single point with band energies (18 atoms, 24 k-points, bands at 10 k-points): 7 s on 4 vCPUs (AMD EPYC).", "Together these used 5.9 vCPU-minutes."]}}